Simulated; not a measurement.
{"fragment": "CCHCHCHCH(C)O", "formula": "C6H4O", "face": "Ru(10-15)", "about": "Part of a network of reactions for the thermal atomic layer deposition of Ru on itself. The slab was cut from the crystal at rev-vdW-DF2's lattice (a = 2.711, c = 4.276 Å), and is 7.2 Å thick, with its lowest 50% of atoms held. It has narrow (0001) terraces, between steps of both close-packed sorts. In rev-vdW-DF2's tests of this slab with Cl, CO and an adatom, a finer k-mesh than the energies' moved an energy of adsorption by up to 0.01 eV (0.6%), a wider cell (where the site was the same) by 0.01 eV (0.6%), and more held layers by 0.13 eV (7.0%), where the percentages are of those energies' mean size.", "method": "Plane-wave PAW DFT. rev-vdW-DF2 made the structures and vibrations, from starts that learned potentials proposed, and r²SCAN+rVV10, optB88-vdW and RPBE are single points on those structures. optB88-vdW is close kin to rev-vdW-DF2, so their agreement shows little, and RPBE has no dispersion, so it binds large fragments too weakly. A star marks what is adsorbed. Each fragment is alone in its cell on a clean face, where a film that grows is crowded and rough. Energies are electronic, with no zero-point energy unless they say so. The slab is Ru80, with its lowest 40 atoms held, in a cell of 1.35 nm² by 22.5 Å, with a dipole correction. Its k-mesh is 2×2 shifted for structures and 3×3 for energies, which are extrapolated from a Gaussian smearing of 0.2 eV. Each energy had a search for lower electronic states. rev-vdW-DF2's also tested for a magnet, and the other methods have spin only where it found one. Free molecules and solids were relaxed in rev-vdW-DF2 too, in cells and meshes of their own, and each method has one cutoff for them and the slab. Atoms count as bonded within 1.22 times the sum of their covalent radii plus 0.1 Å, and hollows of different stacking aren't told apart. Wavenumbers are with the slab held still, so by the reduced mass the stretch of a bond to one of its atoms is too low, by up to about half where that atom is much the lighter.", "search": "The learned potential PET-MAD relaxed 112 starts, which were made by docking it at random sites. It then tried 96 changes to the lowest. Another learned potential relaxed 144 more starts. DFT relaxed 2 of the proposed structures.", "known_errors": ["Against 9 binding energies of H, O and small molecules on Ru, Rh and Ir, derived from measurements, the mean absolute error was 0.33 eV (29% of the mean size) in rev-vdW-DF2, 0.49 (43%) in r²SCAN+rVV10, 0.33 (29%) in optB88-vdW and 0.29 (25%) in RPBE. In rev-vdW-DF2, all of them were too strong. RPBE's error is mostly that of NH₃ and two alkanes, which it binds too weakly or not at all. In rev-vdW-DF2, 7 differences between them of over 0.2 eV (0.61 on average) were 25% off, and 100% had the right sign. So rev-vdW-DF2 missed our pass mark (0.2 eV and 25%, with differences under 50% off and 85% right in sign). Trends between faces are barely tested. No measured case had a halogen, a precursor or a large ligand, or was on Mo or a compound.", "A random 75 early fragments were searched again, about three times as hard and from another seed. In rev-vdW-DF2 that found a state over 0.1 eV lower (3% of a mean formation energy) in 6 of them, by at most 0.8 eV. The larger ones among them had had about 50 to 65 starts on PET-MAD, where later ones have 112."], "first_starts_that_became_something_else_on_PET-MAD": {"CCHCHCHC(C)O* + H*": 10, "cyclo[CCCH(O)CHCHCH]*": 7, "CCHCHCHCCHO*": 5, "CCHCHCHCHCO*": 5, "others": 16}, "formation_energy_eV": {"reaction": "6 CH4(g) + H2O(g) → CCHCHCHCH(C)O* + 11 H2(g)", "rev-vdW-DF2": 4.85, "r²SCAN+rVV10": 5.47, "optB88-vdW": 5.0, "RPBE": 7.52, "range": "2.67 eV, 47% of their mean size (0.62 eV without RPBE)", "signs": "agree"}, "in_rev-vdW-DF2": {"bonded": "C to 3 Ru (×2); C to 1 Ru (×3); O to 1 Ru", "bonds_to_the_slab_Å": {"C1–Ru(s)": [2.0, 2.03, 2.06], "C2–Ru(s)": [2.35], "C4–Ru(s)": [2.44], "C6–Ru(s)": [2.1], "C10–Ru(s)": [2.03, 2.04, 2.04], "O11–Ru(s)": [1.94]}, "own_bonds_Å": {"C1–C2": 1.44, "C2–C4": 1.43, "C4–C6": 1.44, "C6–C8": 1.54, "C8–C10": 1.53, "C8–O11": 1.44}, "bader_charge_e": -1.54, "bader_charges_e": {"C1": -0.48, "C2": -0.1, "C4": -0.11, "C6": -0.14, "C8": 0.5, "C10": -0.49, "O11": -0.92}, "work_function_eV": {"clean": 4.87, "with_it": 4.63}, "d_band_centre_of_the_bonded_atoms_when_clean_eV": -1.45, "largest_move_of_a_slab_atom_Å": 0.18, "wavenumbers_cm-1": "140 221 232 289 323 382 415 420 435 462 495 517 585 654 723 750 788 829 873 916 976 1016 1137 1169 1198 1208 1318 1351 1393 2855 2990 3015 3028", "structure_Å": "C1 0.00 0.00 -0.01; C2 0.72 0.52 1.12; H3 0.28 1.37 1.66; C4 1.76 -0.23 1.75; H5 2.32 0.30 2.53; C6 1.99 -1.65 1.69; H7 2.74 -1.97 2.43; C8 1.07 -2.85 1.41; H9 0.33 -2.99 2.23; C10 0.37 -2.86 0.04; O11 1.97 -3.97 1.44; Ru(s) 0.27 1.32 -1.53; Ru(s) 0.58 -1.42 -1.38; Ru(s) -1.88 -0.30 -0.64; Ru(s) 2.51 1.47 -0.08; Ru(s) 2.99 -1.21 -0.11; Ru(s) 0.87 -4.15 -1.46; Ru(s) -1.54 -3.05 -0.61; Ru(s) 3.15 -3.92 -0.11"}, "run_times": ["a search for a fragment's poses with the learned potential PET-MAD (91 atoms): 772 s on 16 vCPUs (AMD EPYC).", "relaxations with a learned potential, and not DFT (91 atoms): 30 s on one shared H100.", "rev-vdW-DF2 relaxation of a slab, 3 runs (80 to 91 atoms): 45 to 207 s each on 16 vCPUs (AMD EPYC).", "rev-vdW-DF2 single point on a slab, with a search for lower electronic states, 3 runs (80 to 91 atoms): 29 to 473 s each on 16 vCPUs (AMD EPYC).", "r²SCAN+rVV10 single point on a slab, with a search for lower electronic states, 2 runs (80 to 91 atoms): 156 to 726 s each on 16 vCPUs (AMD EPYC, Intel Xeon).", "optB88-vdW single point on a slab, with a search for lower electronic states, 2 runs (80 to 91 atoms): 54 to 93 s each on 16 vCPUs (AMD EPYC, Intel Xeon).", "RPBE single point on a slab, with a search for lower electronic states, 2 runs (80 to 91 atoms): 37 to 152 s each on 16 vCPUs (AMD EPYC, Intel Xeon).", "rev-vdW-DF2 force constants of an adsorbate by finite differences in the DFT code, 2 runs (91 atoms): 674 to 2,511 s each on 16 vCPUs (AMD EPYC, Intel Xeon)."]}